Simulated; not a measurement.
{"formula": "Zr5Sn3C", "space_group": "P6_3/mcm", "property": "relaxed structure and formation energy", "method": {"name": "r²SCAN", "program": "dft", "known_error": "On alloys and other crystals with few anions or none in our tests, it missed measured formation enthalpies by 0.05 eV per atom and volumes by 1.5% on average."}, "notes": ["A learned potential took the relaxation's first steps, and DFT finished it. No distortion of lower symmetry was looked for, except any that an order of spins or orbitals brings, so the crystal may be unstable against one.", "The values with spin–orbit coupling rest on a further run, with no atom moved. All the others leave it out.", "The hull is built from a list of measured and predicted phases of these elements, in the same method. Most of those were relaxed by a learned potential and then loosely by DFT, which in a few left the potential's cell as it was.", "In our tests the cohesive energies of 22 transition metals missed by 0.4 eV per atom on average, and a compound carries its elements' errors in proportion.", "The states at the Fermi level are averaged over about 0.1 eV.", "A label such as Zr1 counts that element's sites, in the structure's order.", "Our list of phases has no other structure of this formula, so none was compared.", "r²SCAN puts grey tin, the reference for Sn, about 0.1 eV per atom too far below white tin, the metal (against the real difference in Mehl et al., arXiv:2010.07168). So a metal's formation energy can be about 0.1 eV too high for each Sn atom, as our fit to measured intermetallics also finds, with a wide scatter. That changes its energy above the hull only where elemental Sn is a competing phase."], "values": {"formation_energy_eV_per_atom": -0.767, "energy_above_hull_meV_per_atom": 0, "cohesive_energy_eV_per_atom": 5.86, "band_gap_eV": 0.0, "states_at_fermi_level_per_eV_per_atom": 0.64, "unenhanced_sommerfeld_coefficient_mJ_per_K2_per_mol_of_atoms": 1.5, "density_g_per_cm3": 7.51, "volume_Å3_per_atom": 20.24, "magnetic_order": "none", "formation_energy_with_spin_orbit_eV_per_atom": -0.768, "band_gap_with_spin_orbit_eV": 0.0, "states_at_fermi_level_with_spin_orbit_per_eV_per_atom": 0.64, "dimensions_of_bonding": 3, "is_polar": false, "nearest_neighbours_Å": {"Zr–C": 2.36, "Zr–Zr": 2.92, "Zr–Sn": 2.97}, "neighbours": {"Zr1": "8 Zr (2 at 2.92 and 6 at 3.72 Å) and 6 Sn at 2.97 Å", "Zr2": "2 C at 2.36 Å (76° apart), 5 Sn (2 at 2.97, 1 at 3.20 and 2 at 3.32 Å) and 10 Zr (2 at 3.22, 4 at 3.46 and 4 at 3.72 Å)", "Sn": "9 Zr (6 at 2.97, 1 at 3.20 and 2 at 3.32 Å) and 2 Sn at 3.35 Å", "C": "6 Zr at 2.36 Å [CZr₆ octahedron, angles 86 to 94°]"}, "lowest_mixture_of_other_formulas": [{"formula": "Zr2SnC", "space_group": "P6_3/mmc", "share_of_atoms": 0.444, "formation_energy_eV_per_atom": -0.879, "structure_is_from": "the Materials Project"}, {"formula": "Zr5Sn3", "space_group": "P6_3/mcm", "share_of_atoms": 0.356, "formation_energy_eV_per_atom": -0.633, "structure_is_from": "the Materials Project"}, {"formula": "Zr5Sn4", "space_group": "P6_3/mcm", "share_of_atoms": 0.2, "formation_energy_eV_per_atom": -0.65, "structure_is_from": "the Materials Project"}], "energy_above_that_mixture_meV_per_atom": -21}, "measured": ["Measured at an unlisted temperature: a = 8.427 Å and c = 5.800 Å (Kwon and Corbett, Chemistry of Materials 4, 1348, 1992; COD 4002640). The relaxed volume is 2.1% larger. In the measured cell, the relaxed fractional coordinates put every atom within 0.14 Å of its measured place.", "Measured: volume 19.82 Å³/atom (diffraction)."], "structure": {"cell": {"a": 8.482, "c": 5.848}, "sites": [["Zr", "4d", "1/3", "2/3", 0], ["Zr", "6g", 0.2191, 0, 0.25], ["Sn", "6g", 0.5959, 0, 0.25], ["C", "2b", 0, 0, 0]], "relaxed_in": "r²SCAN", "before_relaxation": {"source": "a measured one from the Crystallography Open Database", "space_group": "P6_3/mcm", "cell": {"a": 8.427, "c": 5.8}, "sites": [["Zr", "4d", "1/3", "2/3", 0], ["Zr", "6g", 0.2357, 0, 0.25], ["Sn", "6g", 0.6034, 0, 0.25], ["C", "2b", 0, 0, 0]]}}, "notes_on_the_results": {"notes": ["The formation energy is relative to ω-Zr (lower in r²SCAN than its usual form), grey Sn and graphite.", "The relaxed crystal is itself among the listed phases, one from the Materials Project, and the Materials Project or the COD lists a sample in its space group.", "No lower state came from starting with parallel or opposed spins."]}, "run_times": {"relaxation_and_ground_state": ["r²SCAN single point, 3 runs (18 atoms): from 16 s (150 k-points, light settings) to 45 s (36 k-points, spin-polarised) on 4 vCPUs (AMD EPYC), summing to 81 s.", "r²SCAN single point, 9 runs: from 10 s (18 atoms, 150 k-points, spin-polarised, light settings) to 85 s (36 atoms, 108 k-points, spin-polarised, light settings) on 16 vCPUs (AMD EPYC), summing to 6.1 min.", "r²SCAN relaxation (18 atoms, 175 k-points, 4 steps): 31 s on 16 vCPUs (AMD EPYC).", "r²SCAN single point with band energies (18 atoms, 175 k-points, bands at 78 k-points): 16 s on 16 vCPUs (AMD EPYC).", "r²SCAN single point with density of states (18 atoms, 80 k-points, 640-point k-mesh for the density of states): 12 s on 16 vCPUs (AMD EPYC).", "r²SCAN+SOC single point with density of states (18 atoms, 80 k-points, 640-point k-mesh for the density of states): 3.4 min on 16 vCPUs (AMD EPYC).", "Together these used 2.9 vCPU-hours."]}}